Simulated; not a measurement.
{"formula": "Ti4Mo3Zn", "space_group": "Pmmm", "property": "orbital make-up of the electronic states", "method": {"name": "r²SCAN, with Löwdin's projections of the states", "program": "our DFT code", "known_error": "In our tests on 61 crystals, our DFT code and VASP agreed within 0.05 eV on a centre and 1 point on a share nine times in ten, but another choice of orbitals often changes a share by 10 to 60% of itself, and typically moves a centre by 0.1 eV, or by 0.3 for an early metal's d and 0.7 for a metal's p."}, "notes": ["Our DFT code projects the states on free atoms' orbitals, made orthogonal by Löwdin's method, and our own script averages over energy, so counts and shares are approximate.", "A shell's centre is the mean energy of the middle 80% of its filled states, over all its element's atoms, and its marks are the means around their 10% and 90% points. Its count includes its share of the bonds, so a formally empty shell has one too.", "In our tests against measurement (in arXiv:1505.05245 and arXiv:2007.11150), r²SCAN put the d states of Zn and Cd 1.6 to 3.2 eV too high.", "Energies are from the Fermi level, and states are counted down to −17 eV. A shell may have gaps between its marks, so its centre is a mean and needn't be a level. Weight in a distant band can pull a mark far out, and the centre too.", "Densities of states are of both spins, and are converged to about 5%, except beside narrow peaks and in dips. Those at the Fermi level are averaged over about 0.1 eV, so beside a steep edge they take in its tail.", "The rest of the states lies in shells that aren't named, such as most elements' outer s, or in no orbital, as between the atoms. Most metals' empty p shells aren't projected on, so their neighbours' counts and shares take in part of that weight."], "values": {"filled_shells": {"Ti 3d": {"electrons_per_atom": 2.9, "centre_eV": -1.48, "lower_mark_eV": -3.2, "upper_mark_eV": -0.3}, "Mo 4d": {"electrons_per_atom": 5.5, "centre_eV": -1.72, "lower_mark_eV": -3.2, "upper_mark_eV": -0.4}, "Zn 3d": {"electrons_per_atom": 9.9, "centre_eV": -7.12, "lower_mark_eV": -7.2, "upper_mark_eV": -7.0}}, "states_at_the_fermi_level_per_eV_per_atom": 1.09, "mean_states_per_eV_per_atom_in_ranges_from_the_fermi_level": {"−1.5 to 0 eV": 1.33, "−0.3 to 0 eV": 1.14, "0 to 0.3 eV": 0.92, "0 to 1.5 eV": 0.66}, "shares_at_the_fermi_level_percent": {"Ti 3d": 45, "Mo 4d": 38, "the rest": 17}, "states_at_the_fermi_level_per_eV_per_atom_of_its_element": {"Ti 3d": 0.97, "Mo 4d": 1.1, "Zn 3d": 0.026}}, "structure": {"cell": {"a": 3.199, "b": 4.536, "c": 8.625}, "sites": [["Ti", "1a", 0, 0, 0], ["Ti", "1c", 0, 0, 0.5], ["Ti", "2r", 0, 0.5, 0.2397], ["Mo", "1f", 0.5, 0.5, 0], ["Mo", "2s", 0.5, 0, 0.2563], ["Zn", "1h", 0.5, 0.5, 0.5]], "relaxed_in": "r²SCAN", "starting_structure": "a calculated one from the Alexandria database"}, "ground_state": {"method": "r²SCAN", "program": "our DFT code", "energy_above_hull_meV_per_atom": 55, "magnetic_order": "none"}, "notes_on_the_results": {"notes": ["Within 1.5 eV of the Fermi level the density of states, per eV and atom and averaged over about 0.1 eV, is highest (1.50) at −0.70 eV. It stays above half of that from −1.98 to +0.58 eV, which reaches beyond those 1.5 eV. Within 1.5 eV of the Fermi level it is lowest (0.38) at +1.10 eV."]}, "run_times": {"this_property": ["Our DFT code, r²SCAN single point with density of states (8 atoms, 352 k-points, 2,520-point k-mesh for the density of states): 21 s on 16 vCPUs (AMD EPYC)."]}}